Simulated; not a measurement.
{"formula": "C6H16Cu2F4N2O6P2", "space_group": "P2_1/c", "property": "band gap and magnetic moments under pressure", "method": {"name": "r²SCAN+rVV10, from cells of slightly less and more volume with the shape and atoms relaxed, at 0 K", "program": "dft", "known_error": "In our tests of r²SCAN on nine mostly stiff crystals without moments, the gap's dE/d ln V was on average 1.0 eV from the measured one and its dE/dP 7 meV per GPa, though a soft crystal's error per GPa can be many times that, and those tests say nothing of a magnet's slopes."}, "notes": ["Its molecules, chains or layers are only weakly bound to one another, so the modulus, and any slope per GPa, is rough.", "The remaining notes are on the crystal's structure and ground state.", "r²SCAN binds monovalent Cu in oxides too weakly against divalent Cu and the metal, by about 0.1 eV for each Cu atom in our test against measurement. So it makes Cu₂O unstable against CuO and Cu, though the real one is stable.", "Without a U, the gap in r²SCAN+rVV10 of a compound with moments on an open d shell can be several times too narrow.", "r²SCAN+rVV10 can choose the wrong magnetic order, or give one to a crystal that really has none."], "caution": "Some of these results are doubtful; see the notes after them.", "structure": {"cell": {"a": 10.917, "b": 10.616, "c": 6.075, "beta": 101.16}, "sites": [["N", "4e", 0.236, 0.0299, 0.4062], ["H", "4e", 0.1813, 0.5353, 0.8053], ["H", "4e", 0.1953, 0.0473, 0.5428], ["H", "4e", 0.2308, 0.113, 0.313], ["H", "4e", 0.3605, 0.5982, 0.0864], ["H", "4e", 0.3729, 0.6217, 0.687], ["H", "4e", 0.3931, 0.1092, 0.7721], ["H", "4e", 0.4223, 0.0357, 0.1773], ["H", "4e", 0.4359, 0.1749, 0.5326], ["Cu", "4e", 0.0738, 0.1883, 0.8249], ["C", "4e", 0.366, 0.5137, 0.9851], ["C", "4e", 0.426, 0.5471, 0.7867], ["C", "4e", 0.439, 0.088, 0.6317], ["P", "4e", 0.1036, 0.6011, 0.3592], ["O", "4e", 0.0038, 0.6466, 0.1679], ["O", "4e", 0.0717, 0.6123, 0.5908], ["O", "4e", 0.1577, 0.0267, 0.8194], ["F", "4e", 0.1914, 0.2424, 0.1638], ["F", "4e", 0.2191, 0.6922, 0.3661]], "relaxed_in": "r²SCAN+rVV10", "starting_structure": "a measured one from the Crystallography Open Database"}, "values": {"gap_slope_with_pressure_meV_per_GPa": -20.2, "gap_slope_with_log_volume_eV": 0.6, "least_direct_gap_slope_with_log_volume_eV": 0.29, "log_moment_slope_with_log_volume": 0.03, "hydrostatic_bulk_modulus_GPa": 29.9}, "ground_state": {"method": "r²SCAN+rVV10", "program": "dft", "energy_above_hull_meV_per_atom": 73, "band_gap_eV": 1.94, "magnetic_order": "ferromagnetic", "kind_of_order_is_decided_in_this_method": false}, "notes_on_the_results": {"notes": ["With 2% less and more volume (steps of 0.02 in ln V), and the shape and atoms relaxed, in the same magnetic order, the pressure changes by +0.62 and −0.57 GPa, which is a bulk modulus of 29.9 GPa. Each 1% of volume changes a by 0.09%, b by 0.43% and c by 0.45%, and the angles too.", "The r²SCAN+rVV10 gap changes by −11 meV when squeezed and by +13 meV when stretched, so dE/d ln V is 0.60 eV and dE/dP is −20.2 meV per GPa.", "The least direct gap changes by −4 meV when squeezed and by +8 meV when stretched, so its dE/d ln V is 0.29 eV and its dE/dP is −9.6 meV per GPa. The two sides differ, so that slope is rough.", "The integral of the spin density's size, which is 0.06 μB per atom, changes by −0.06% when squeezed and by +0.06% when stretched, so d ln m/d ln V is 0.03. The net moment doesn't change.", "A slope of under 1 eV in the volume is within the method's error, so even its sign is unsure.", "The remaining notes are on the crystal's structure and ground state.", "The magnetic order is undecided, since the lowest states are too close to rank with confidence."]}, "run_times": {"this_property": ["r²SCAN+rVV10 relaxation in a fixed cell, 7 runs (76 atoms, 60 k-points, spin-polarised): from 44 s (4 steps) to 3.2 min (6 steps) on 16 vCPUs, summing to 15 min.", "r²SCAN+rVV10 single point with band energies, 3 runs (76 atoms, 60 k-points, bands at 59 k-points, spin-polarised): 41 s to 2.3 min each on 16 vCPUs, summing to 3.7 min.", "Together these used 5.0 vCPU-hours."]}}